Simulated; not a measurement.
{"formula": "Au5Sb4", "space_group": "I4/m", "property": "optical response and colour of a metal", "method": {"name": "r²SCAN+rVV10", "program": "dft", "known_error": "In our tests on 21 metals, its reflectance near 633 nm missed the measured one by 4 percentage points in the median, but by 19 to 28 in copper, TiN and AuAl₂, and in an earlier test by 38 in VN."}, "notes": ["The spectrum is that of independent particles, without local fields or spin–orbit coupling. The free electrons' damping isn't calculated, but taken as 0.1 eV. The transitions between bands are smeared by 0.1 eV, and their lifetimes, which would smooth peaks and dips, are left out.", "A reflectance is a flat surface's at normal incidence, and the colour is that of its mirror reflection in daylight. They and ε are means over polarisations. The film is free-standing and has that mean ε, and the sunlight is AM1.5G. The sphere is far smaller than the wavelength, and a value for a range is a mean over photon energy.", "r²SCAN+rVV10 puts the filled d bands of Au too high, so any transitions from them begin too low, in a true metal by some tenths of an eV.", "The lowest plasmon is taken as the first energy at which ε₁ rises through zero with an ε₂ under 2, or under 5 if that zero is sharp. The strongest peak of energy loss can lie far higher. Over 8 eV ε₁ often grazes zero, so the plasmon can be many eV wide, and another zero could have counted. Its energy hasn't been tested against measurement."], "values": {"unscreened_plasma_energy_of_free_electrons_eV": 5.5, "least_unscreened_plasma_energy_over_polarisations_eV": 4.03, "polarisation_of_plasmon_and_onset": "along c", "lowest_plasmon_eV": 10.69, "interband_onset_eV": null, "reflectance_percent": {"450 nm": 65, "550 nm": 70, "633 nm": 72, "650 nm": 72}, "permittivity_at_633_nm": {"ε1": -15, "ε2": 22}, "interband_ε2": {"0.5 eV": 93, "0.75 eV": 64, "1 eV": 46, "1.25 eV": 40, "1.5 eV": 34, "2 eV": 21, "3 eV": 12, "5 eV": 5.2}, "plasmonic_quality_−ε1/ε2_at_633_nm": 0.69, "colour_CIELAB": {"L*": 87, "a*": 0, "b*": 4, "C*": 4}, "sunlight_absorbed_by_an_opaque_piece_percent": 28, "daylight_through_a_10_nm_film_percent": 21, "width_of_hyperbolic_range_eV": 0.0, "absorption_of_a_small_sphere_in_water_um2_per_um3": {"400 to 700 nm": 13, "700 to 1350 nm": 2.9}, "mean_interband_ε2_from_800_to_2500_nm": 52}, "structure": {"cell": {"a": 8.918, "c": 5.471}, "sites": [["Au", "2a", 0, 0, 0], ["Au", "8h", 0.2041, 0.4222, 0], ["Sb", "8h", 0.1275, 0.7188, 0]], "relaxed_in": "r²SCAN+rVV10", "starting_structure": "a calculated one from the Alexandria database"}, "ground_state": {"method": "r²SCAN+rVV10", "program": "dft", "energy_above_hull_meV_per_atom": 113, "magnetic_order": "none"}, "notes_on_the_results": {"notes": ["The free electrons' plasma energy is 5.50 eV (4.0 across c and 7.6 along c). The plasmon is given for light polarised along c, where the crystal conducts best. With the transitions between bands, the lowest plasmon lies at 10.69 eV, where that polarisation's ε₁ rises through zero and ε₂, with the free electrons' part, is 1.6.", "For light polarised along c, the ε₂ of the transitions between bands is already over 1 at 0.3 eV, the lowest energy that is looked at, so no onset is given. A clear window, in which it stays under 1 just above the plasmon, is looked for only where the plasmon lies under 5 eV.", "At 633 nm, by axis, ε is −10 + 26i across c and −24 + 13i along c. Depending on the polarisation, it reflects 66% across c and 83% along c, a contrast of 17 points.", "The absorption of a small sphere of it in water has no strong, clear peak between 0.5 and 5 eV, but rises to 102 μm² per μm³ by 5 eV. The sphere's plasmon needs ε₁ near −3.5 and a small ε₂.", "The remaining notes are on the crystal's structure and ground state.", "Another structure of this formula, one from OQMD in space group P2_1/c, lies 68 meV per atom below the crystal."]}, "run_times": {"this_property": ["r²SCAN+rVV10 single point with independent-particle optics (9 atoms, 320 k-points, 80-point k-mesh for the optics, 142 bands, k·p interpolation between the k-points): 2.1 min on 4 vCPUs (Intel Xeon)."]}}